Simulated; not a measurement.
{"material": "amorphous SiO₂/largely crystalline HfO₂ with an oxide layer of 75% Mg and 25% Ba", "family": "dipole layers between amorphous silica and largely crystalline hafnia", "design": {"dopant": "Mg", "codopant": "Ba", "share": 25}, "added_cations_1e14_per_cm2": {"Ba": 1.81, "Mg": 5.44}, "method": "Learned potentials made this structure. NEP89 quenched the two films, and PET-MAD relaxed them, and then, with every mass set to 25 u, melted the middle of the stack at 5000 K, held it at 3200 K for 4.5 ps, cooled it to 1400 K in 9 ps and then to 100 K, and relaxed it. r²SCAN at 500 eV (PAW, Γ point, dipole correction) then relaxed it for up to 12 steps, towards 0.12 eV/Å. Atoms tagged 0 stayed where the potentials put them, and those tagged 2 moved as one body. The undoped stacks' and crystalline oxides' values were calculated beforehand in the DFT code, with the same PAW files. A threshold shift is the vacuum step of a blank, which is the same stack with a layer of HfO₂, less this stack's.", "check_against_measurements": "This method missed its check: for six elements, differences between mean shifts were 0.32 V off, where 0.25 was allowed and predicting no change gives 0.44. That supports a large change's direction, and not its size. The other quantities are unchecked. No measured shift was compared for Ba.", "limits": "There is no silicon channel, gate metal or fixed charge, and the layer was put at the interface by hand. The potentials have no explicit long-range electrostatics. PET-MAD's energies favour large dipoles more than r²SCAN's do, so it probably exaggerates differences between layers. The slab's free faces can set its gap. The melt's height is fixed by an assumed volume for each oxide, which the added thickness mostly repeats.", "note": "This is one small glass. Its step scatters from glass to glass by 0.6 to 1.2 V, depending on the layer, so only the mean of many is a prediction. A state's shares are as the DFT code divides it among the atoms, and another division would give other shares.", "zero_of_the_shifts": "The blank only adds HfO₂ to HfO₂, which should shift nothing, yet its vacuum step lies 0.26 ± 0.05 V from that of the stack with no layer, for an unknown cause. So the zero of these shifts is unsure by about that much, and those from the blank were mostly more negative than the measured ones.", "threshold_shift_of_all_cells_V": {"mean": -0.705, "standard_error": 0.079, "cells": 128, "mean_from_the_stack_with_no_layer": -0.441}, "r2SCAN": {"vacuum_step_hafnia_less_silica_eV": -0.659, "slab_gap_eV": 3.947, "highest_filled_state_shares": {"O": 0.95, "Si": 0.0, "Hf": 0.05, "Mg": 0.0, "Ba": 0.0}, "lowest_empty_state_shares": {"O": 0.61, "Si": 0.06, "Hf": 0.23, "Mg": 0.03, "Ba": 0.06}, "threshold_shift_V": -1.118, "largest_force_left_eV_per_angstrom": 0.078, "dopants": {"Ba": {"effective_coordination_number": 6.41, "oxygen_bond_angstrom": 2.748, "share_of_its_oxygens_on_Si": 0.6, "share_of_its_oxygens_on_Hf": 0.6}, "Mg": {"effective_coordination_number": 4.16, "oxygen_bond_angstrom": 1.974, "share_of_its_oxygens_on_Si": 0.7, "share_of_its_oxygens_on_Hf": 0.57}}, "Si_O_Si_bridges": 37, "oxygens_on_one_Si": 22, "O_O_bonds": 0}, "structure_from_the_learned_potentials": {"cell_angstrom": [10.5, 10.5, 29.0], "elements": "O O Si O Si Si Si O O O O Si O O O O O O O Si O Si O Si O Si Si O O Si O Si O O O O O Si O O Si O Si Si O O Si O O O O Si Si O O O Si O Si O O O O O O O O Si O Si Si O O O O O Hf O O Hf Hf Hf O O Hf O O O O O Hf O O Hf Hf Hf Hf O O O O O Hf O Hf O O O Hf O O O O O O O Hf Hf Hf Hf Hf O Hf Hf O O O O O O Hf O O Hf O O O Hf O O Hf O O O O Mg Mg Ba O Mg O O Mg O O Mg O Ba Mg O", "tags": "1010111001001001011010101001001001000011101110100000010011100111011000101121211111112112222112121211112112212112222211111121211111112111122111111111111111111111", "positions_angstrom": [[3.43, 1.366, 10.048], [4.858, 1.587, 7.654], [5.025, 6.919, 9.554], [4.294, 5.002, 6.733], [0.121, 1.919, 12.739], [3.076, 1.722, 11.586], [10.049, 6.311, 16.921], [9.667, 4.363, 6.137], [8.791, 8.791, 8.28], [1.479, 1.765, 11.852], [9.619, 6.216, 7.8], [8.195, 3.984, 6.758], [4.348, 6.054, 10.693], [8.882, 0.385, 5.186], [7.023, 5.058, 6.402], [7.956, 4.596, 10.765], [2.601, 3.229, 5.921], [3.801, 0.74, 12.633], [7.535, 2.051, 10.294], [2.325, 1.642, 6.022], [10.336, 9.274, 12.494], [7.65, 1.052, 6.032], [1.906, 5.064, 13.365], [9.894, 7.629, 8.537], [5.154, 8.927, 12.427], [5.708, 5.776, 6.989], [1.197, 8.036, 6.261], [0.66, 4.521, 10.964], [0.794, 8.129, 7.858], [0.125, 5.529, 6.707], [5.986, 8.134, 10.088], [8.999, 10.402, 8.286], [2.305, 1.253, 7.625], [9.604, 5.063, 16.008], [0.942, 1.291, 5.279], [7.701, 0.554, 7.584], [5.988, 5.991, 8.577], [3.509, 1.893, 8.532], [7.214, 10.21, 11.306], [7.561, 7.892, 12.341], [5.137, 6.482, 15.143], [0.524, 9.231, 5.408], [6.491, 8.752, 11.474], [4.525, 10.022, 13.459], [0.336, 0.943, 14.042], [8.339, 3.732, 8.355], [10.191, 9.897, 13.917], [3.242, 3.494, 8.541], [4.696, 9.592, 7.098], [5.389, 7.23, 6.328], [7.774, 2.646, 5.979], [4.857, 0.524, 6.396], [4.173, 8.086, 7.005], [5.764, 3.545, 9.409], [3.883, 7.493, 8.499], [3.593, 0.827, 5.413], [7.298, 3.55, 9.722], [1.151, 6.773, 16.893], [0.528, 4.849, 12.517], [1.544, 5.079, 7.367], [6.196, 0.616, 5.498], [9.217, 1.405, 12.134], [3.716, 3.222, 11.826], [9.889, 7.174, 10.063], [0.556, 6.672, 5.64], [9.335, 0.289, 9.8], [5.355, 5.437, 16.398], [10.387, 0.167, 5.766], [2.803, 8.039, 6.145], [2.924, 4.26, 7.136], [8.311, 0.837, 10.917], [10.269, 0.291, 7.376], [4.998, 2.84, 20.545], [8.499, 1.1, 20.969], [6.039, 4.551, 21.991], [3.074, 0.85, 19.197], [1.764, 6.297, 22.967], [7.335, 6.526, 19.319], [4.186, 3.283, 15.008], [1.735, 6.309, 19.129], [9.539, 3.043, 16.532], [5.92, 10.147, 18.234], [6.316, 4.298, 18.398], [9.074, 7.603, 16.868], [9.449, 1.049, 22.745], [6.859, 1.384, 19.01], [0.49, 1.144, 19.387], [6.037, 1.051, 21.998], [8.235, 2.798, 23.092], [3.094, 8.049, 22.929], [6.927, 6.303, 21.372], [8.637, 9.986, 14.503], [2.943, 8.101, 19.307], [1.764, 9.795, 22.971], [3.947, 8.115, 21.047], [6.927, 2.8, 21.373], [1.824, 2.631, 18.877], [8.233, 6.293, 23.088], [7.573, 9.531, 19.384], [3.606, 6.96, 15.306], [9.84, 5.942, 18.518], [10.399, 3.437, 13.274], [9.451, 4.549, 22.732], [2.19, 9.585, 17.221], [5.234, 3.349, 16.982], [3.09, 1.047, 22.918], [0.012, 2.791, 22.029], [0.489, 7.951, 19.677], [6.927, 9.801, 21.376], [8.33, 4.456, 20.955], [2.557, 6.27, 21.11], [8.232, 9.795, 23.098], [0.012, 6.296, 22.032], [0.011, 9.795, 22.04], [6.036, 8.051, 21.999], [0.724, 4.544, 23.805], [4.021, 4.552, 21.097], [3.988, 1.102, 21.042], [7.156, 0.95, 15.573], [3.705, 4.376, 13.501], [5.416, 6.274, 18.362], [1.281, 4.417, 19.435], [9.449, 8.049, 22.741], [9.044, 7.934, 19.067], [3.092, 4.551, 22.917], [5.032, 6.341, 20.521], [2.597, 2.805, 21.056], [2.518, 9.808, 21.124], [9.025, 3.025, 18.389], [6.392, 7.422, 15.079], [2.205, 8.291, 15.784], [5.057, 9.839, 20.35], [0.724, 1.049, 23.814], [8.878, 0.962, 18.91], [5.5, 1.274, 16.705], [5.91, 0.033, 14.182], [9.892, 9.695, 18.331], [1.763, 2.796, 22.965], [0.723, 8.043, 23.812], [8.475, 7.97, 21.042], [1.537, 9.76, 19.156], [3.528, 2.99, 17.737], [5.351, 8.212, 17.999], [3.596, 5.506, 18.754], [7.215, 9.827, 16.761], [9.26, 9.502, 16.445], [8.258, 4.718, 18.995], [2.668, 1.319, 15.738], [0.44, 9.064, 15.117], [4.243, 4.255, 10.178], [5.181, 5.618, 13.723], [0.917, 2.666, 16.986], [9.535, 7.685, 11.877], [9.977, 6.035, 12.814], [9.029, 1.061, 16.655], [9.635, 5.184, 9.974], [3.392, 9.514, 14.498], [7.792, 5.01, 13.534], [7.119, 8.801, 14.102], [7.572, 2.923, 15.503]]}, "structure_after_r2SCAN": {"cell_angstrom": [10.5, 10.5, 29.0], "elements": "O O Si O Si Si Si O O O O Si O O O O O O O Si O Si O Si O Si Si O O Si O Si O O O O O Si O O Si O Si Si O O Si O O O O Si Si O O O Si O Si O O O O O O O O Si O Si Si O O O O O Hf O O Hf Hf Hf O O Hf O O O O O Hf O O Hf Hf Hf Hf O O O O O Hf O Hf O O O Hf O O O O O O O Hf Hf Hf Hf Hf O Hf Hf O O O O O O Hf O O Hf O O O Hf O O Hf O O O O Mg Mg Ba O Mg O O Mg O O Mg O Ba Mg O", "tags": "1010111001001001011010101001001001000011101110100000010011100111011000101121211111112112222112121211112112212112222211111121211111112111122111111111111111111111", "positions_angstrom": [[3.47, 1.394, 10.059], [4.858, 1.587, 7.654], [5.037, 6.93, 9.559], [4.294, 5.002, 6.733], [0.198, 1.932, 12.75], [3.151, 1.748, 11.612], [10.174, 6.339, 16.948], [9.667, 4.363, 6.137], [8.791, 8.791, 8.28], [1.554, 1.771, 11.866], [9.619, 6.216, 7.8], [8.195, 3.984, 6.758], [4.357, 6.068, 10.697], [8.882, 0.385, 5.186], [7.023, 5.058, 6.402], [8.024, 4.62, 10.778], [2.601, 3.229, 5.921], [3.898, 0.764, 12.639], [7.578, 2.088, 10.34], [2.325, 1.642, 6.022], [10.43, 9.289, 12.526], [7.65, 1.052, 6.032], [1.976, 5.11, 13.436], [9.894, 7.629, 8.537], [5.22, 8.946, 12.442], [5.708, 5.776, 6.989], [1.197, 8.036, 6.261], [0.786, 4.56, 11.001], [0.794, 8.129, 7.858], [0.125, 5.529, 6.707], [6.01, 8.139, 10.092], [8.999, 10.402, 8.286], [2.305, 1.253, 7.625], [9.737, 5.083, 16.037], [0.942, 1.291, 5.279], [7.701, 0.554, 7.584], [5.988, 5.991, 8.577], [3.509, 1.893, 8.532], [7.258, 10.231, 11.304], [7.634, 7.921, 12.328], [5.271, 6.513, 15.165], [0.524, 9.231, 5.408], [6.544, 8.765, 11.472], [4.621, 10.05, 13.477], [0.421, 0.971, 14.061], [8.339, 3.732, 8.355], [10.295, 9.921, 13.946], [3.242, 3.494, 8.541], [4.696, 9.592, 7.098], [5.389, 7.23, 6.328], [7.774, 2.646, 5.979], [4.857, 0.524, 6.396], [4.173, 8.086, 7.005], [5.799, 3.572, 9.462], [3.883, 7.493, 8.499], [3.593, 0.827, 5.413], [7.343, 3.579, 9.745], [1.274, 6.801, 16.909], [0.624, 4.873, 12.556], [1.544, 5.079, 7.367], [6.196, 0.616, 5.498], [9.3, 1.413, 12.132], [3.772, 3.249, 11.874], [9.924, 7.196, 10.067], [0.556, 6.672, 5.64], [9.352, 0.308, 9.789], [5.511, 5.468, 16.414], [10.387, 0.167, 5.766], [2.803, 8.039, 6.145], [2.924, 4.26, 7.136], [8.357, 0.862, 10.93], [10.269, 0.291, 7.376], [5.122, 2.866, 20.587], [8.638, 1.122, 21.0], [6.168, 4.576, 22.017], [3.198, 0.867, 19.222], [1.894, 6.322, 22.994], [7.471, 6.561, 19.355], [4.259, 3.348, 15.027], [1.874, 6.339, 19.148], [9.667, 3.063, 16.56], [6.052, 10.198, 18.275], [6.44, 4.334, 18.436], [9.201, 7.633, 16.894], [9.579, 1.073, 22.772], [6.994, 1.419, 19.088], [0.614, 1.176, 19.445], [6.167, 1.075, 22.024], [8.365, 2.823, 23.118], [3.223, 8.074, 22.955], [7.056, 6.328, 21.399], [8.74, 10.014, 14.523], [3.071, 8.141, 19.34], [1.894, 9.819, 22.998], [4.079, 8.137, 21.077], [7.057, 2.824, 21.399], [1.946, 2.662, 18.916], [8.363, 6.318, 23.114], [7.701, 9.559, 19.418], [3.748, 7.0, 15.357], [9.97, 5.972, 18.544], [10.484, 3.454, 13.276], [9.58, 4.574, 22.759], [2.305, 9.598, 17.243], [5.345, 3.4, 17.026], [3.219, 1.071, 22.945], [0.142, 2.816, 22.056], [0.617, 7.979, 19.716], [7.057, 9.825, 21.402], [8.457, 4.482, 20.981], [2.7, 6.292, 21.137], [8.362, 9.819, 23.125], [0.141, 6.321, 22.058], [0.141, 9.819, 22.067], [6.166, 8.075, 22.026], [0.854, 4.569, 23.832], [4.154, 4.574, 21.145], [4.117, 1.125, 21.078], [7.278, 0.979, 15.588], [3.794, 4.439, 13.53], [5.554, 6.323, 18.386], [1.431, 4.452, 19.471], [9.579, 8.074, 22.768], [9.18, 7.966, 19.102], [3.221, 4.575, 22.944], [5.163, 6.357, 20.538], [2.722, 2.829, 21.085], [2.657, 9.834, 21.16], [9.153, 3.059, 18.412], [6.537, 7.439, 15.088], [2.316, 8.317, 15.806], [5.187, 9.868, 20.385], [0.853, 1.074, 23.841], [9.024, 1.0, 18.946], [5.638, 1.336, 16.738], [6.008, 0.06, 14.197], [10.018, 9.727, 18.363], [1.893, 2.82, 22.992], [0.852, 8.068, 23.839], [8.604, 8.0, 21.071], [1.673, 9.784, 19.193], [3.654, 3.03, 17.799], [5.499, 8.259, 18.044], [3.721, 5.596, 18.711], [7.34, 9.877, 16.798], [9.369, 9.535, 16.484], [8.386, 4.751, 19.022], [2.803, 1.345, 15.791], [0.55, 9.102, 15.146], [4.252, 4.266, 10.198], [5.293, 5.651, 13.74], [1.04, 2.67, 17.022], [9.609, 7.719, 11.892], [10.045, 6.048, 12.803], [9.148, 1.093, 16.684], [9.724, 5.219, 10.087], [3.495, 9.551, 14.524], [7.887, 5.001, 13.606], [7.228, 8.829, 14.097], [7.725, 2.942, 15.475]]}, "run_times": ["melt and quench of 2 cells with the learned potential PET-MAD, 64 runs (160 atoms): 1,922 to 4,741 s each on 4 vCPUs (AMD EPYC, Intel Xeon).", "r²SCAN relaxation, 128 runs (160 atoms): 96 to 1,049 s each on 16 vCPUs (AMD EPYC, Intel Xeon).", "HSE06 single point, 4 runs (160 atoms): 416 to 700 s each on 16 vCPUs (AMD EPYC, Intel Xeon)."]}